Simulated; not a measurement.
{"material": "Gd on BP(001)", "family": "semiconductors under one contact", "design": {"semiconductor": "BP", "face": "(001)", "contact": "Gd"}, "name": "Gd on BP(001)", "semiconductor": "BP", "semiconductor_face": "(001)", "contact": "Gd", "contact_structure": "hcp", "contact_space_group": "P6_3/mmc", "spin": "none, so any magnetic order is left out", "terminating_element": null, "segregated_element": null, "method": "Periodic cells of alternating semiconductor and contact, each with two interfaces and its own orientation of the contact, which takes the strain. The learned potential PET-MAD chose each cell's endings and arrangement. Our DFT code then relaxed all but the semiconductor's middle in r²SCAN (PAW, 480 eV). A barrier joins r²SCAN's Fermi level to the bulk's HSE06 band edges through the electrostatic potential in that middle, with spin–orbit coupling in the valence edge. It and the interface energy are means of the cell's two interfaces. The interface energy is against the bulk semiconductor and the strained contact, whose strain energy is the learned potential's, at the chemical potentials given, which are in the middle of any range that is left free, and against the pure element for any added atoms. That with no reservoir has each cell at the potentials that favour it least, of those that the two crystals allow. A relaxation has settled once its forces are under 0.12 eV/Å and the next step promises under 0.03 eV, or once they are under 0.35 eV/Å and two steps have gained under 0.03 eV.", "check_against_measurements": {"summary": "The calculated electron barriers were compared with 84 published values, for cleanly laid metals and a few silicides on 16 semiconductors, and their difference between two semiconductors under one contact was 0.42 eV off (root mean square), or 0.38 eV without two partly finished cases. Diamond, SiC, GaN and ZnO were then set aside, as their barriers had been 0.6 to 1.2 eV off in separate checks of changing the contact, and on the other eleven it was 0.30 eV off, against 0.58 eV for predicting none, with barriers that were 0.16 eV too low on average, and nearly 0.4 eV on ZnS, ZnTe and CdTe. The difference between two contacts on one III–V crystal was worse than predicting none, and so was that between two nitrides or other such compounds on Si or Ge. On Ge, counting a later comparison, six of the seven contacts that were calculated under 0.35 eV measure 0.49 to 0.60. The ordered alloys, InAs, GaSb, AlSb, AlP, BP, BAs, BeTe, CdSe, the polar faces of CdS, compound contacts on any of these but Si and Ge, hole barriers, interface energies and the effect of changing the face are unchecked.", "properties": {"electron barrier": {"bar": "missed, with an error in a change of 0.42 eV, against a bar of 0.40 and 1.50 for predicting no change, once two partly finished cases are counted", "least_change_taken_as_resolved": "0.45 eV"}}, "failed": {"a barrier's change between two contacts on one III–V crystal": "an error in a change of 0.22 eV, against a bar of 0.40 and 0.17 for predicting no change", "a barrier's change between two nitrides or other such compounds on Si or Ge": "an error in a change of 0.36 eV, against a bar of 0.40 and 0.26 for predicting no change"}}, "known_limit": "Where our DFT code holds a lanthanide's 4f shell in the core, it uses pslibrary's PAW files with an added f projector. That projector was set by agreement with VASP, so a repeat in VASP isn't wholly independent.", "notes": ["the 4f electrons of Gd are held in the core, as for a trivalent atom", "every interface is clean and at 0 K; the search lets the outer 3 to 4 Å of each crystal mix, which for a reactive metal can take up most or all of the contact, as that may be only 11 Å thick", "the search is short and can miss the lowest arrangement, and the barriers have no image lowering or band bending", "the k-mesh is shifted to leave out the zone's centre, so states at a band's very edge aren't sampled; a negative barrier means that the Fermi level lies in the band, and its size is rough", "VASP supplied the band edges' small steps from the k-mesh to the true extrema, and the spin–orbit shift", "the learned potential was given Y in place of Gd"], "caution": "Some of these results are doubtful; see the notes after them.", "electron_barrier_eV": 0.78, "hole_barrier_eV": 1.17, "hse06_band_gap_eV": 1.95, "interface_energy_J_per_m2": -0.92, "interface_energy_with_no_reservoir_J_per_m2": -0.43, "values_are": "means over the cells", "cells_without_a_result": 0, "barrier_standard_error_eV": 0.14, "barrier_standard_error_is": "from the 0.14 eV by which such a contact's cells usually scatter", "chemical_potentials_against_the_elements_eV": {"B": -0.48, "P": -0.48, "Gd": 0.0}, "cells": [{"contact_face": "(0001)", "contact_strains_percent": [5.7, -2.8], "area_angstrom2": 71.9, "formula": "B70Gd36P79", "electron_barrier_eV": 0.78, "hole_barrier_eV": 1.17, "interface_energy_J_per_m2": -0.92, "rough_electron_barriers_at_the_semiconductors_upper_and_lower_faces_from_the_field_in_its_middle_eV": [0.72, 0.83], "k_mesh": [4, 4, 1], "largest_force_eV_per_angstrom": 0.089, "relaxation_settled": true, "thickest_mixed_layer_angstrom": 1.6, "contact_atoms": 36, "contact_atoms_over_3.6_angstrom_from_the_semiconductors": 18, "structure_from_the_learned_potential": {"lattice_angstrom": [[3.205, 6.409, 0.0], [-9.614, 3.205, 0.0], [2.0, 1.855, 41.278]], "species": ["Gd", "Gd", "Gd", "Gd", "Gd", "Gd", "P", "Gd", "Gd", "Gd", "Gd", "Gd", "Gd", "P", "P", "P", "P", "P", "P", "P", "B", "B", "B", "B", "B", "B", "B", "P", "P", "P", "P", "P", "P", "P", "B", "B", "B", "B", "B", "B", "B", "P", "P", "P", "P", "P", "P", "P", "B", "B", "B", "B", "B", "B", "B", "P", "P", "P", "P", "P", "P", "P", "B", "B", "B", "B", "B", "B", "B", "P", "P", "P", "P", "P", "P", "P", "B", "B", "B", "B", "B", "B", "B", "P", "P", "P", "P", "P", "P", "P", "B", "B", "B", "B", "B", "B", "B", "P", "P", "P", "P", "P", "P", "P", "B", "B", "B", "B", "B", "B", "B", "P", "P", "P", "P", "P", "P", "P", "B", "B", "B", "B", "B", "B", "B", "P", "P", "P", "P", "P", "P", "P", "B", "B", "B", "B", "B", "B", "B", "P", "P", "P", "P", "P", "P", "P", "B", "B", "B", "B", "B", "B", "B", "P", "P", "P", "P", "P", "P", "P", "Gd", "Gd", "Gd", "Gd", "Gd", "Gd", "P", "Gd", "Gd", "Gd", "Gd", "Gd", "Gd", "Gd", "Gd", "Gd", "Gd", "Gd", "Gd", "Gd", "Gd", "Gd", "Gd", "Gd", "Gd"], "cartesian_positions_angstrom": [[-5.833, 3.3, -15.378], [-4.388, 6.487, -15.302], [-2.06, 3.288, -15.092], [-0.14, 0.088, -15.099], [1.632, 3.213, -15.049], [-0.793, 6.583, -15.049], [-2.996, 7.919, -13.33], [-5.758, 7.696, -12.22], [-3.005, 5.402, -12.161], [-6.577, 4.19, -12.17], [-3.663, 1.879, -11.989], [0.297, 4.861, -12.036], [-0.184, 1.493, -11.72], [-7.9, 6.288, -10.388], [-1.654, 3.371, -10.367], [-8.058, 2.902, -10.22], [-1.533, 6.623, -10.18], [1.541, 6.368, -10.198], [-4.808, 6.045, -10.129], [-4.798, 3.62, -10.127], [0.022, 3.21, -9.203], [-6.455, 3.24, -9.079], [3.183, 6.402, -9.092], [-3.16, 6.374, -9.065], [-3.16, 3.262, -9.056], [-6.436, 6.356, -9.05], [0.002, 6.414, -9.016], [-0.006, 1.619, -7.986], [-3.196, 8.016, -7.975], [0.014, 4.78, -7.958], [-6.423, 7.993, -7.953], [-3.187, 1.634, -7.934], [-6.469, 4.793, -7.891], [-3.149, 4.819, -7.882], [-4.808, 8.017, -6.829], [-1.598, 8.018, -6.818], [-1.592, 1.623, -6.815], [1.602, 4.788, -6.81], [-4.81, 4.804, -6.807], [-8.051, 4.817, -6.788], [-1.564, 4.792, -6.779], [-1.59, 3.2, -5.651], [-1.584, 6.414, -5.672], [-8.02, 6.41, -5.655], [1.606, 6.41, -5.686], [-4.81, 3.203, -5.668], [-4.806, 6.414, -5.679], [-8.026, 3.201, -5.674], [-0.004, -0.004, -4.536], [0.002, 3.205, -4.52], [-6.416, 3.206, -4.537], [-6.407, 6.41, -4.535], [0.008, 6.414, -4.536], [-3.205, 3.203, -4.532], [-3.2, 6.41, -4.541], [0.0, 1.602, -3.399], [0.0, 4.807, -3.399], [-6.409, 4.807, -3.399], [-6.409, 8.012, -3.399], [-3.205, 1.602, -3.399], [-3.205, 4.807, -3.399], [-3.205, 8.012, -3.399], [-4.807, 8.012, -2.266], [-8.012, 4.807, -2.266], [-4.807, 1.602, -2.266], [-4.807, 4.807, -2.266], [1.602, 4.807, -2.266], [-1.602, 1.602, -2.266], [-1.602, 4.807, -2.266], [-8.012, 3.205, -1.133], [-8.012, 6.409, -1.133], [-4.807, 3.205, -1.133], [-4.807, 6.409, -1.133], [1.602, 6.409, -1.133], [-1.602, 3.205, -1.133], [-1.602, 6.409, -1.133], [-3.205, 6.409, 0.0], [-6.409, 3.205, 0.0], [0.0, 6.409, 0.0], [-3.205, 3.205, 0.0], [-6.409, 6.409, 0.0], [-9.614, 3.205, 0.0], [0.0, 3.205, 0.0], [-3.205, 8.012, 1.133], [-6.409, 4.807, 1.133], [-3.205, 1.602, 1.133], [-3.205, 4.807, 1.133], [-6.409, 8.012, 1.133], [0.0, 1.602, 1.133], [0.0, 4.807, 1.133], [-1.602, 4.807, 2.266], [-4.807, 1.602, 2.266], [1.602, 4.807, 2.266], [-1.602, 1.602, 2.266], [-4.807, 4.807, 2.266], [-4.807, 8.012, 2.266], [-8.012, 4.807, 2.266], [-1.602, 6.409, 3.399], [-4.807, 3.205, 3.399], [1.602, 6.409, 3.399], [-1.602, 3.205, 3.399], [-4.807, 6.409, 3.399], [-8.012, 3.205, 3.399], [1.602, 3.205, 3.399], [-0.0, 3.206, 4.534], [-0.003, 6.412, 4.536], [-6.407, 6.406, 4.537], [-9.614, 3.203, 4.534], [-3.205, 3.205, 4.534], [-3.204, 6.41, 4.537], [-6.409, 3.203, 4.534], [-0.007, 4.808, 5.669], [-3.214, 1.607, 5.674], [-6.404, 8.011, 5.67], [-0.004, 1.601, 5.665], [-3.206, 4.804, 5.67], [-3.203, 8.013, 5.673], [-6.404, 4.8, 5.672], [1.601, 4.809, 6.791], [-8.012, 4.792, 6.794], [-1.609, 1.617, 6.799], [-1.609, 4.821, 6.81], [-4.8, 7.997, 6.811], [-4.799, 4.792, 6.814], [-4.815, 1.613, 6.822], [-8.013, 6.397, 7.906], [1.594, 6.421, 7.916], [-4.797, 6.384, 7.942], [-1.622, 3.221, 7.942], [-7.996, 3.191, 7.942], [-1.615, 6.425, 7.951], [-4.805, 3.206, 7.983], [-0.003, 3.235, 9.03], [-6.413, 9.593, 9.034], [-6.417, 6.356, 9.037], [-0.0, 6.459, 9.063], [-3.21, 6.403, 9.112], [-6.411, 3.19, 9.132], [-3.2, 3.219, 9.138], [-6.421, 7.942, 10.112], [-0.004, 1.615, 10.114], [0.004, 4.862, 10.14], [-6.435, 4.807, 10.265], [-3.204, 7.98, 10.268], [-3.187, 1.616, 10.277], [-3.208, 4.827, 10.292], [1.608, 4.796, 11.234], [-4.874, 7.969, 11.297], [-8.099, 4.834, 11.34], [-1.518, 1.598, 11.346], [-1.542, 4.842, 11.362], [-1.598, 7.974, 11.433], [-4.839, 4.832, 11.454], [-8.429, 3.16, 12.359], [2.027, 6.325, 12.379], [1.244, 3.29, 12.447], [-1.215, 3.23, 12.455], [-4.916, 3.182, 12.582], [-4.994, 6.489, 12.638], [-1.317, 6.369, 12.651], [-3.307, 4.782, 14.025], [-7.042, 4.787, 14.16], [-2.407, 1.415, 14.292], [-2.778, 7.944, 14.513], [-6.263, 8.331, 14.656], [-0.02, 4.267, 14.844], [0.131, 1.337, 15.661], [-3.677, 3.026, 17.346], [-7.463, 3.107, 17.375], [-1.915, 6.105, 17.447], [-5.602, 6.218, 17.437], [1.668, 6.239, 17.49], [0.208, 3.013, 17.848], [-7.569, 5.116, 20.422], [-6.056, 8.354, 20.332], [-0.158, 5.201, 20.482], [-3.874, 5.128, 20.325], [-1.776, 1.943, 20.406], [-5.524, 1.932, 20.268], [0.073, 3.035, 23.284], [1.742, 6.232, 23.31], [-1.994, 6.22, 23.176], [-5.798, 6.251, 23.25], [-3.642, 2.998, 23.14], [-7.382, 3.012, 23.224]]}, "structure_relaxed_in_r2scan": {"lattice_angstrom": [[3.205, 6.409, 0.0], [-9.614, 3.205, 0.0], [2.398, 1.877, 41.162]], "species": ["Gd", "Gd", "Gd", "Gd", "Gd", "Gd", "P", "Gd", "Gd", "Gd", "Gd", "Gd", "Gd", "P", "P", "P", "P", "P", "P", "P", "B", "B", "B", "B", "B", "B", "B", "P", "P", "P", "P", "P", "P", "P", "B", "B", "B", "B", "B", "B", "B", "P", "P", "P", "P", "P", "P", "P", "B", "B", "B", "B", "B", "B", "B", "P", "P", "P", "P", "P", "P", "P", "B", "B", "B", "B", "B", "B", "B", "P", "P", "P", "P", "P", "P", "P", "B", "B", "B", "B", "B", "B", "B", "P", "P", "P", "P", "P", "P", "P", "B", "B", "B", "B", "B", "B", "B", "P", "P", "P", "P", "P", "P", "P", "B", "B", "B", "B", "B", "B", "B", "P", "P", "P", "P", "P", "P", "P", "B", "B", "B", "B", "B", "B", "B", "P", "P", "P", "P", "P", "P", "P", "B", "B", "B", "B", "B", "B", "B", "P", "P", "P", "P", "P", "P", "P", "B", "B", "B", "B", "B", "B", "B", "P", "P", "P", "P", "P", "P", "P", "Gd", "Gd", "Gd", "Gd", "Gd", "Gd", "P", "Gd", "Gd", "Gd", "Gd", "Gd", "Gd", "Gd", "Gd", "Gd", "Gd", "Gd", "Gd", "Gd", "Gd", "Gd", "Gd", "Gd", "Gd"], "cartesian_positions_angstrom": [[-6.392, 3.193, -15.35], [-4.578, 6.229, -15.158], [-2.433, 3.323, -15.206], [-0.595, 0.206, -15.165], [1.348, 3.186, -15.086], [-1.04, 6.514, -15.155], [-3.0, 7.774, -13.295], [-5.717, 7.85, -12.502], [-3.152, 5.333, -11.902], [-6.418, 4.264, -12.115], [-3.624, 1.742, -12.13], [0.184, 4.793, -11.943], [-0.096, 1.426, -11.766], [-7.915, 6.279, -10.316], [-1.64, 3.248, -10.333], [-8.03, 2.912, -10.181], [-1.499, 6.588, -10.183], [1.578, 6.317, -10.202], [-4.831, 6.618, -10.146], [-4.768, 3.371, -10.19], [0.018, 3.195, -9.168], [-6.4, 3.212, -9.096], [3.196, 6.396, -9.074], [-3.161, 6.437, -9.103], [-3.177, 3.238, -9.084], [-6.416, 6.411, -9.052], [0.026, 6.4, -9.02], [0.009, 1.608, -7.966], [-3.165, 8.025, -7.942], [0.008, 4.782, -7.944], [-6.441, 8.006, -7.916], [-3.169, 1.626, -7.928], [-6.414, 4.804, -7.937], [-3.176, 4.833, -7.945], [-4.8, 8.019, -6.82], [-1.576, 8.02, -6.801], [-1.581, 1.616, -6.802], [1.59, 4.799, -6.786], [-4.795, 4.807, -6.817], [-8.013, 4.817, -6.808], [-1.587, 4.804, -6.801], [-1.592, 3.209, -5.662], [-1.586, 6.412, -5.671], [-8.01, 6.407, -5.66], [1.603, 6.414, -5.669], [-4.796, 3.212, -5.669], [-4.801, 6.411, -5.68], [-8.01, 3.209, -5.675], [0.001, -0.001, -4.536], [0.005, 3.206, -4.527], [-6.405, 3.207, -4.538], [-6.404, 6.408, -4.535], [0.005, 6.412, -4.53], [-3.198, 3.205, -4.532], [-3.198, 6.409, -4.54], [0.0, 1.602, -3.399], [0.0, 4.807, -3.399], [-6.409, 4.807, -3.399], [-6.409, 8.012, -3.399], [-3.205, 1.602, -3.399], [-3.205, 4.807, -3.399], [-3.205, 8.012, -3.399], [-4.807, 8.012, -2.266], [-8.012, 4.807, -2.266], [-4.807, 1.602, -2.266], [-4.807, 4.807, -2.266], [1.602, 4.807, -2.266], [-1.602, 1.602, -2.266], [-1.602, 4.807, -2.266], [-8.012, 3.205, -1.133], [-8.012, 6.409, -1.133], [-4.807, 3.205, -1.133], [-4.807, 6.409, -1.133], [1.602, 6.409, -1.133], [-1.602, 3.205, -1.133], [-1.602, 6.409, -1.133], [-3.205, 6.409, 0.0], [-6.409, 3.205, 0.0], [0.0, 6.409, 0.0], [-3.205, 3.205, 0.0], [-6.409, 6.409, 0.0], [-9.614, 3.205, 0.0], [0.0, 3.205, 0.0], [-3.205, 8.012, 1.133], [-6.409, 4.807, 1.133], [-3.205, 1.602, 1.133], [-3.205, 4.807, 1.133], [-6.409, 8.012, 1.133], [0.0, 1.602, 1.133], [0.0, 4.807, 1.133], [-1.602, 4.807, 2.266], [-4.807, 1.602, 2.266], [1.602, 4.807, 2.266], [-1.602, 1.602, 2.266], [-4.807, 4.807, 2.266], [-4.807, 8.012, 2.266], [-8.012, 4.807, 2.266], [-1.602, 6.409, 3.399], [-4.807, 3.205, 3.399], [1.602, 6.409, 3.399], [-1.602, 3.205, 3.399], [-4.807, 6.409, 3.399], [-8.012, 3.205, 3.399], [1.602, 3.205, 3.399], [-0.001, 3.203, 4.532], [-0.003, 6.41, 4.536], [-6.408, 6.406, 4.535], [-9.614, 3.202, 4.532], [-3.206, 3.205, 4.535], [-3.205, 6.41, 4.536], [-6.41, 3.202, 4.535], [-0.008, 4.806, 5.667], [-3.215, 1.606, 5.673], [-6.407, 8.009, 5.668], [-0.007, 1.6, 5.665], [-3.209, 4.806, 5.67], [-3.206, 8.011, 5.674], [-6.407, 4.801, 5.67], [1.598, 4.805, 6.789], [-8.016, 4.792, 6.792], [-1.612, 1.613, 6.798], [-1.613, 4.82, 6.806], [-4.804, 7.997, 6.81], [-4.805, 4.791, 6.813], [-4.816, 1.61, 6.822], [-8.019, 6.397, 7.908], [1.589, 6.416, 7.914], [-4.802, 6.382, 7.943], [-1.622, 3.223, 7.936], [-8.006, 3.19, 7.938], [-1.62, 6.422, 7.953], [-4.81, 3.204, 7.983], [-0.009, 3.237, 9.03], [-6.421, 9.59, 9.029], [-6.422, 6.356, 9.038], [-0.004, 6.451, 9.062], [-3.216, 6.4, 9.114], [-6.423, 3.185, 9.124], [-3.198, 3.22, 9.13], [-6.426, 7.943, 10.122], [-0.015, 1.614, 10.1], [-0.001, 4.86, 10.16], [-6.434, 4.798, 10.256], [-3.22, 7.981, 10.271], [-3.199, 1.614, 10.263], [-3.207, 4.821, 10.296], [1.605, 4.794, 11.252], [-4.887, 7.967, 11.32], [-8.108, 4.829, 11.306], [-1.524, 1.594, 11.324], [-1.54, 4.851, 11.394], [-1.604, 7.98, 11.421], [-4.846, 4.814, 11.455], [-8.458, 3.179, 12.324], [2.041, 6.333, 12.363], [1.232, 3.267, 12.407], [-1.228, 3.211, 12.431], [-4.915, 3.149, 12.58], [-5.011, 6.47, 12.612], [-1.353, 6.416, 12.65], [-3.315, 4.809, 14.031], [-6.991, 4.768, 14.137], [-2.373, 1.401, 14.357], [-2.549, 7.999, 14.849], [-6.085, 8.374, 14.71], [0.076, 4.273, 14.802], [0.173, 1.409, 15.6], [-3.657, 3.102, 17.373], [-7.477, 3.312, 17.381], [-1.806, 5.968, 17.48], [-5.476, 6.327, 17.492], [1.696, 6.265, 17.452], [0.245, 3.096, 17.87], [-7.55, 5.127, 20.406], [-6.08, 8.385, 20.273], [-0.136, 5.21, 20.484], [-3.872, 5.068, 20.336], [-1.838, 1.962, 20.323], [-5.59, 1.878, 20.102], [0.056, 3.027, 23.139], [1.84, 6.217, 23.181], [-2.033, 6.189, 23.096], [-5.8, 6.267, 23.131], [-3.665, 2.901, 23.064], [-7.27, 2.966, 23.226]]}}], "notes_on_the_results": {"notes": ["in cell 1 the two interfaces together are rich in the semiconductor's anions, as the search could choose among a face's endings and add atoms; a real contact with fewer to draw on could have another barrier", "in its cell the two crystals have mixed, so the interface isn't abrupt: the barrier there is that of the mixed layer found, and not of the contact's own crystal and face, and the interface energy includes the heat of that reaction, as far as this thin cell and short search let it go", "the search could add or remove atoms at the chemical potentials given, as if from a reservoir, and the interface energy includes what that gained; had the two crystals been their only source, with pure elements left over, the same cells would give −0.43 J/m², or less if those elements reacted in turn"]}, "run_times": ["structure search with the learned potential PET-MAD, 3 runs (144 to 185 atoms): 526 to 949 s each on 16 vCPUs (AMD EPYC).", "r²SCAN relaxation in our DFT code (185 atoms): 824 s on 16 vCPUs (Intel Xeon).", "r²SCAN single point in our DFT code (185 atoms): 998 s on 16 vCPUs (AMD EPYC)."]}